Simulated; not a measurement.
{"formula": "Ti3TaIn2", "space_group": "P-3m1", "property": "relaxed structure and formation energy", "method": {"name": "r²SCAN", "program": "dft", "known_error": "On alloys and other crystals with few anions or none in our tests, it missed measured formation enthalpies by 0.05 eV per atom and volumes by 1.5% on average. Its competing phases and elements may have used any of our builds. Put on one zero, their energies agreed within 0.13 meV per atom in nine of ten, but about one magnetic run in fifty ended in another state."}, "notes": ["A learned potential took the relaxation's first steps, and DFT finished it. No distortion of lower symmetry was looked for, except any that an order of spins or orbitals brings, so the crystal may be unstable against one.", "The values with spin–orbit coupling rest on a further run, with no atom moved and the spins started along c. All the others leave it out.", "The hull is built from a list of measured and predicted phases of these elements, in the same method. Most of those were relaxed by a learned potential and then loosely by DFT, which in a few left the potential's cell as it was.", "In our tests the cohesive energies of 22 transition metals missed by 0.4 eV per atom on average, and a compound carries its elements' errors in proportion.", "The states at the Fermi level are averaged over about 0.1 eV.", "A label such as Ti1 counts that element's sites, in the structure's order.", "The formation energy is relative to ω-Ti (lower in r²SCAN than its usual form), bcc Ta and tetragonal In."], "caution": "Some of these results are doubtful; see the notes after them.", "values": {"formation_energy_eV_per_atom": -0.189, "energy_above_hull_meV_per_atom": 19, "cohesive_energy_eV_per_atom": 4.66, "band_gap_eV": 0.0, "states_at_fermi_level_per_eV_per_atom": 0.71, "unenhanced_sommerfeld_coefficient_mJ_per_K2_per_mol_of_atoms": 1.68, "density_g_per_cm3": 8.38, "volume_Å3_per_atom": 18.3, "magnetic_order": "antiferromagnetic", "kind_of_order_is_decided_in_this_method": false, "net_moment_μB_per_formula_unit": 0.0, "formation_energy_with_spin_orbit_eV_per_atom": -0.191, "band_gap_with_spin_orbit_eV": 0.0, "states_at_fermi_level_with_spin_orbit_per_eV_per_atom": 0.72, "dimensions_of_bonding": 3, "is_polar": false, "nearest_neighbours_Å": {"Ti–In": 2.79, "Ti–Ta": 2.88}, "neighbours": {"Ti1": "2 Ta at 2.90 Å, 6 In at 2.92 Å and 6 Ti at 3.29 Å", "Ti2": "5 In (1 at 2.79, 3 at 2.81 and 1 at 3.01 Å), 3 Ta at 2.88 Å and 6 Ti (3 at 3.29 and 3 at 3.37 Å)", "Ta": "8 Ti (6 at 2.88 and 2 at 2.90 Å) and 6 In at 3.23 Å", "In": "8 Ti at 2.79 to 3.01 Å and 3 Ta at 3.23 Å"}, "shortest_distances_of_other_pairs_Å": {"In–In": 3.51}, "lowest_mixture_of_other_formulas": [{"formula": "Ti2TaIn", "space_group": "P4/mmm", "share_of_atoms": 0.667, "formation_energy_eV_per_atom": -0.18, "structure_is_from": "OQMD"}, {"formula": "TiIn", "space_group": "P4/mmm", "share_of_atoms": 0.333, "formation_energy_eV_per_atom": -0.263, "structure_is_from": "the Materials Project"}], "energy_above_that_mixture_meV_per_atom": 19}, "structure": {"cell": {"a": 4.678, "c": 5.794}, "sites": [["Ti", "1a", 0, 0, 0], ["Ti", "2d", "1/3", "2/3", 0.3257], ["Ta", "1b", 0, 0, 0.5], ["In", "2d", "1/3", "2/3", 0.8069]], "relaxed_in": "r²SCAN", "before_relaxation": {"source": "a guess, made by putting other elements into a known structure and scaling its cell", "space_group": "P-3m1", "cell": {"a": 4.736, "c": 5.648}, "sites": [["Ti", "1a", 0, 0, 0], ["Ti", "2d", "1/3", "2/3", 0.2717], ["Ta", "1b", 0, 0, 0.5], ["In", "2d", "1/3", "2/3", 0.7665]]}}, "notes_on_the_results": {"notes": ["Another structure of this formula, one from Alexandria in space group P4/mmm, lies 5 meV per atom below the crystal, which counts as a tie, and has nearly the same volume.", "The magnetic order is undecided, since the lowest states are too close to rank with confidence. Only some starts reach its moments, and DFT often gives such a metal moments that the real one lacks, so this one's may not be real."]}, "run_times": {"relaxation_and_ground_state": ["The learned potential PET-MAD, first guess at the structure, which DFT may not use (6 atoms): 15 s on 4 vCPUs (AMD EPYC).", "r²SCAN single point, 13 runs: from 8 s (6 atoms, 288 k-points, spin-polarised, light settings) to 26 s (12 atoms, 144 k-points, spin-polarised, light settings) on 4 vCPUs (Intel Xeon), summing to 3.0 min.", "r²SCAN single point, 3 runs (12 atoms, spin-polarised): from 9 s (144 k-points, light settings) to 28 s (540 k-points) on 16 vCPUs, summing to 56 s.", "r²SCAN relaxation, 3 runs (spin-polarised): from 11 s (6 atoms, 448 k-points, 8 steps) to 46 s (12 atoms, 540 k-points, 4 steps) on 16 vCPUs (AMD EPYC), summing to 69 s.", "r²SCAN relaxation (6 atoms, 448 k-points, 4 steps): 18 s on 4 vCPUs (Intel Xeon).", "r²SCAN single point with band energies (12 atoms, 540 k-points, bands at 139 k-points, spin-polarised): 26 s on 16 vCPUs (AMD EPYC).", "r²SCAN single point with density of states (12 atoms, 72 k-points, 576-point k-mesh for the density of states, spin-polarised): 15 s on 16 vCPUs (AMD EPYC).", "r²SCAN+SOC single point with density of states (12 atoms, 72 k-points, 576-point k-mesh for the density of states): 60 s on 16 vCPUs (Intel Xeon).", "Together these used 75 vCPU-minutes."]}}